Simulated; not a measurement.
{"formula": "CaNb3O8", "space_group": "Cm", "property": "effective masses", "method": {"name": "HSE06 without spin–orbit coupling or phonons, as the bare bands' conductivity masses, averaged over each edge's carriers at 300 K", "program": "dft"}, "notes": ["Coordinates of k are in the reciprocal axes of the conventional cell.", "The remaining notes are on the crystal's structure and ground state.", "Without a U, r²SCAN can turn an insulating oxide or halide with moments into a metal.", "r²SCAN can give a metal moments that are too large, or that the real one lacks, and can choose the wrong order."], "caution": "Some of these results are doubtful; see the notes after them.", "values": {"electron_mass_mₑ": 1.3, "electron_mass_in_the_lightest_direction_mₑ": 0.5, "electron_mass_in_the_heaviest_direction_mₑ": 37, "electron_density_of_states_mass_mₑ": 2.5, "effective_density_of_conduction_states_at_300_K_per_cm3": 9.7e+19, "hole_mass_mₑ": 2.7, "hole_mass_in_the_lightest_direction_mₑ": 0.98, "hole_mass_in_the_heaviest_direction_mₑ": 29, "hole_density_of_states_mass_mₑ": 5.5, "effective_density_of_valence_states_at_300_K_per_cm3": 3.2e+20}, "structure": {"cell": {"a": 13.183, "b": 3.917, "c": 6.931, "beta": 105.27}, "sites": [["Ca", "2a", 0, 0, 0], ["Nb", "2a", 0.0973, 0, 0.5838], ["Nb", "2a", 0.2967, 0, 0.0075], ["Nb", "2a", 0.3896, 0, 0.5821], ["O", "2a", 0.0719, 0, 0.3218], ["O", "2a", 0.1514, 0, 0.914], ["O", "2a", 0.2503, 0, 0.6389], ["O", "2a", 0.3388, 0, 0.2988], ["O", "2a", 0.4255, 0, 0.9027], ["O", "2a", 0.5555, 0, 0.6101], ["O", "2a", 0.8161, 0, 0.0097], ["O", "2a", 0.937, 0, 0.62]], "relaxed_in": "r²SCAN", "starting_structure": "a calculated one from the Alexandria database"}, "ground_state": {"method": "r²SCAN", "program": "dft", "energy_above_hull_meV_per_atom": 97, "magnetic_order": "ferromagnetic", "kind_of_order_is_decided_in_this_method": false}, "notes_on_the_results": {"notes": ["Electrons at 300 K, from the DFT code's levels in HSE06, without spin–orbit coupling, which isn't set up here for magnets. The sums are on a k-mesh of 2,880 points, which is filled where there are carriers. HSE06's levels were found at 282 distinct points, and give a gap of 0.60 eV. The electrons lie in one valley at Γ. The valley that holds the edge is spread out in k, with states within 26 meV of the edge up to 0.26 Å⁻¹ from it.", "Over all their valleys, the conductivity mass is 0.50 mₑ along b, 3.41 along c and 36.9 normal to the bc plane, with a harmonic mean of 1.30. The density-of-states mass is 2.47 mₑ, and so the complexity factor is 2.6, which is that mass over the conductivity mass's harmonic mean in all three directions, both unrounded, to the power 3/2. Among the calculated states within 0.1 eV of the edge, the next band of its spin lies at least 0.65 eV higher at the same wavevector.", "The electrons' edge is of the minority spin. The density-of-states mass is that of one band with both spins which would hold as many carriers. The masses are averaged over any magnetic domains, with the moments held in their order, which a real crystal may have lost at 300 K.", "Holes at 300 K, from the DFT code's levels in HSE06, without spin–orbit coupling, which isn't set up here for magnets. The sums are on a k-mesh of 2,112 points, which is filled where there are carriers. HSE06's levels were found at 697 distinct points, and give a gap of 0.60 eV. The holes lie in two valleys near k = (0, 0.24, 0.5).", "Over all their valleys, the conductivity mass is 0.98 mₑ along b, 17.0 at 12° from c and 29.3 at 12° from the normal to the bc plane, with a harmonic mean of 2.69. The density-of-states mass is 5.48 mₑ, and so the complexity factor is 2.9, which is that mass over the conductivity mass's harmonic mean in all three directions, both unrounded, to the power 3/2. Among the calculated states within 0.1 eV of the edge, the next band of its spin lies at least 3.81 eV lower at the same wavevector.", "The holes' edge is of the majority spin. The density-of-states mass is that of one band with both spins which would hold as many carriers. The masses are averaged over any magnetic domains, with the moments held in their order, which a real crystal may have lost at 300 K.", "HSE06 can hold up moments and open a false gap in a compound of a 4d or 5d metal that is really a metal, as many ruthenates and molybdates are.", "The remaining notes are on the crystal's structure and ground state.", "The magnetic order is undecided, since the lowest states are too close to rank with confidence.", "The gap depends on the order: in r²SCAN and on the same k-points, another state, with opposed spins and no net moment, has a gap of 0.26 eV."], "on_the_method": {"known_error": "We have no test on magnets or on so narrow a gap, and in our tests on 15 crystals without moments and with gaps over 1 eV, HSE06's electron masses were typically 10% from the measured ones, while holes' are less sure."}}, "run_times": {"this_property": ["HSE06 single point with band energies, 76 runs (12 atoms, 96 k-points, spin-polarised): from 66 s (bands at 1 k-point) to 2.5 min (bands at 14 k-points) on 16 vCPUs, summing to 2.0 h.", "PBEsol+U single point, 2 runs (12 atoms, 16 k-points, spin-polarised): 7 to 17 s each on 4 vCPUs.", "PBEsol+U search for the lowest filling of the orbitals (12 atoms, 16 k-points, spin-polarised, light settings): 32 s on 4 vCPUs (Intel Xeon 6975P-C).", "HSE06 single point with band energies (12 atoms, 96 k-points, bands at 4 k-points, spin-polarised): 82 min on 16 vCPUs (AMD EPYC).", "Together these used 54 vCPU-hours."]}}